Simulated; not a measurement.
{"step": "CHC(CF3)O* + O* → CC(CF3)O* + OH*", "face": "Rh(211)", "about": "Part of a network of reactions for the thermal atomic layer deposition of Rh on itself. The slab was cut from the crystal at rev-vdW-DF2's lattice (a = 3.811 Å), and is 8.4 Å thick, with its lowest 50% of atoms held. It has (111) terraces three atoms wide, between (100) steps. In rev-vdW-DF2's tests of this slab with Cl, CO and an adatom, a finer k-mesh than the energies' moved an energy of adsorption by up to 0.02 eV (1.3%), a wider cell (where the site was the same) by 0.006 eV (0.4%), and more held layers by 0.03 eV (1.7%), where the percentages are of those energies' mean size. The clean slab has no moment in rev-vdW-DF2, but r²SCAN+rVV10 has a magnetic state that is 2 meV an atom lower, which isn't used.", "method": "Plane-wave PAW DFT in our DFT code. rev-vdW-DF2 made the structures and vibrations, from starts that learned potentials proposed, and r²SCAN+rVV10, optB88-vdW and RPBE are single points on those structures. optB88-vdW is close kin to rev-vdW-DF2, so their agreement shows little, and RPBE has no dispersion, so it binds large fragments too weakly. A star marks what is adsorbed. Each fragment is alone in its cell on a clean face, where a film that grows is crowded and rough. Energies are electronic, with no zero-point energy unless they say so. The slab is Rh72, with its lowest 36 atoms held, in a cell of 1.07 nm² by 25 Å, with a dipole correction. Its k-mesh is 2×2 shifted for structures and 3×3 for energies, which are extrapolated from a Gaussian smearing of 0.2 eV. Each energy had a search for lower electronic states. rev-vdW-DF2's also tested for a magnet, and the other methods have spin only where it found one. Wavenumbers are with the slab held still, so by the reduced mass the stretch of a bond to one of its atoms is too low, by up to about half where that atom is much the lighter. Reactants and products are each at their lowest found, and apart, from runs that aren't among those timed here. Atoms count as bonded within 1.22 times the sum of their covalent radii plus 0.1 Å, and hollows of different stacking aren't told apart.", "search": "The learned potential PET-MAD began 18 scans and 40 guesses with the bonds half made, and refined the lowest, which it also tried at 24 other places. Another learned potential climbed from 32 copies of the lowest tops. DFT tried 2 of the lowest paths, and a lower one may exist. Moves between sites and conformers are taken to be faster than the step. One calculator jumped between all these structures, which is the likely cause of any warning on its trajectory's energy.", "known_errors": ["Against 15 barriers of small molecules on Ru, Rh, Ir and NiAl, derived from measurements (three are those of functionals that match molecular beams, one of them RPBE), the mean absolute error was 0.41 eV (46% of the mean size) in rev-vdW-DF2, 0.50 (55%) in r²SCAN+rVV10, 0.35 (39%) in optB88-vdW and 0.16 (18%) in RPBE. On average rev-vdW-DF2 put the 7 from the gas 0.56 eV (77%) too low, the 5 splittings on the surface 0.29 eV (31%) too low and the 3 recombinations 0.28 eV (22%) too high. In rev-vdW-DF2, 29 differences between them of over 0.2 eV (0.87 on average) were 58% off, and 86% had the right sign. So rev-vdW-DF2 missed our pass mark (0.2 eV and 25%, with differences under 50% off and 85% right in sign). RPBE met it. Trends between faces are barely tested. No measured case had a halogen, a precursor or a large ligand, or was on Mo or a silicide.", "A random 162 steps were searched again on PET-MAD alone, about three times as hard and from another seed. In rev-vdW-DF2 its top was over 0.1 eV lower (about 14% of a typical barrier) in 24, and that much higher in 11. Only 10 of the lower ones were converged saddles that lead to the products, and those were at most 0.5 eV lower.", "As a test of the program alone, VASP made r²SCAN+rVV10 single points on the same structures for 1099 steps of smaller fragments without spin. Its barriers differed from our DFT code's by a mean 0.004 eV (0.6% of their mean size), and by at most 0.03."], "outcome": "The top is a saddle that was converged on DFT's forces, with a negative curvature along its mode. DFT relaxations from its two sides gave the structures before and after it. Those could stop at 0.05 eV/Å, so either may be a shelf and no true minimum.", "top_above_the_reactants_eV": {"rev-vdW-DF2": 0.79, "r²SCAN+rVV10": 0.81, "optB88-vdW": 0.84, "RPBE": 1.04, "range": "0.25 eV, 29% of their mean size (0.05 eV without RPBE)"}, "reaction_energy_eV": {"rev-vdW-DF2": -0.74, "r²SCAN+rVV10": -0.9, "optB88-vdW": -0.68, "RPBE": -0.52, "range": "0.38 eV, 54% of their mean size (0.22 eV without RPBE)", "signs": "agree"}, "rates": {"about": "By transition-state theory, at kT/h over the highest in free energy of the top and the two sides, with no tunnelling, diffusion or count of equivalent paths. Where two fragments meet, a constant is per site, and is to be multiplied by both coverages. The adsorbate's atoms vibrate harmonically on a rigid slab, with imaginary modes and those under 50 cm⁻¹ raised to that, which understates the entropy of what is loosely bound.", "°C": [200, 300, 400], "forward": {"rev-vdW-DF2_zero_point_change_to_the_top_eV": -0.17, "rev-vdW-DF2_prefactor_over_the_top_at_300_°C_per_s": "3.9e+12", "log10_rate_constant_per_s": {"rev-vdW-DF2": [6.0, 7.2, 8.1], "r²SCAN+rVV10": [5.8, 7.0, 7.9], "optB88-vdW": [5.4, 6.7, 7.6], "RPBE": [3.3, 5.0, 6.1], "range": [2.7, 2.2, 2.0], "range_without_RPBE": [0.6, 0.5, 0.5]}}, "backward": {"rev-vdW-DF2_zero_point_change_to_the_top_eV": -0.16, "rev-vdW-DF2_prefactor_over_the_top_at_300_°C_per_s": "3.8e+12", "log10_rate_constant_per_s": {"rev-vdW-DF2": [-2.0, 0.6, 2.4], "r²SCAN+rVV10": [-3.9, -1.0, 1.0], "optB88-vdW": [-1.9, 0.7, 2.5], "RPBE": [-2.3, 0.3, 2.2], "range": [2.0, 1.7, 1.5], "range_without_RPBE": [2.0, 1.7, 1.5]}}}, "in_rev-vdW-DF2": {"apart": {"CHC(CF3)O*": "C to 2 Rh; C to 1 Rh; O to 1 Rh", "O*": "O to 2 Rh", "CC(CF3)O*": "C to 3 Rh; C to 1 Rh; O to 2 Rh", "OH*": "O to 2 Rh"}, "along_the_path": {"before": {"eV_against_the_top_on_the_structures_mesh": -0.73, "parting_C1–H2_Å": 1.1, "forming_H2–O9_Å": 2.81, "bonded": "C to 2 Rh; C to 1 Rh; O to 2 Rh (×2)"}, "top": {"eV_against_the_top_on_the_structures_mesh": 0.0, "parting_C1–H2_Å": 1.35, "forming_H2–O9_Å": 1.35, "bonded": "C to 3 Rh; C to 1 Rh; O to 1 Rh; O to 2 Rh"}, "after": {"eV_against_the_top_on_the_structures_mesh": -0.92, "parting_C1–H2_Å": 3.13, "forming_H2–O9_Å": 0.98, "bonded": "C to 3 Rh; C to 1 Rh; O to 1 Rh; O to 2 Rh"}}, "at_the_top": {"bonds_to_the_slab_Å": {"C1–Rh(s)": [1.98, 2.14, 2.2], "C3–Rh(s)": [2.19], "O4–Rh(s)": [2.06], "O9–Rh(s)": [1.96, 1.98]}, "own_bonds_Å": {"C1–H2": 1.35, "C1–C3": 1.48, "C3–O4": 1.32, "C3–C5": 1.53, "C5–F6": 1.35, "C5–F7": 1.36, "C5–F8": 1.35}, "bader_charge_e": -1.33, "bader_charges_e": {"C1": -0.43, "H2": 0.38, "C3": 0.63, "O4": -0.97, "C5": 1.76, "F6": -0.61, "F7": -0.65, "F8": -0.63, "O9": -0.81}, "work_function_eV": {"clean": 5.15, "with_it": 5.73}, "d_band_centre_of_the_bonded_atoms_when_clean_eV": -1.73, "largest_move_of_a_slab_atom_Å": 0.18, "wavenumbers_cm-1": "1447i 39 52 69 135 176 189 249 277 338 359 415 451 487 522 550 620 634 661 760 983 1044 1079 1087 1098 1186 1230", "structure_Å": "C1 0.00 0.00 0.45; H2 -0.32 -1.24 0.89; C3 -0.13 1.14 1.39; O4 0.91 1.86 1.74; C5 -1.24 1.17 2.45; F6 -0.78 0.68 3.62; F7 -2.32 0.42 2.09; F8 -1.67 2.43 2.67; O9 -0.74 -2.49 1.17; Rh(s) -0.92 -0.73 -1.34; Rh(s) 1.62 0.08 -0.68; Rh(s) -0.60 1.82 -0.63; Rh(s) 1.84 2.63 0.07; Rh(s) -2.37 -2.45 0.07; Rh(s) -0.16 -4.05 0.10"}}, "run_times": ["a search for a fragment's poses with the learned potential PET-MAD (80 atoms): 574 s on 16 vCPUs (AMD EPYC).", "a search for a step's saddles with the learned potential PET-MAD (81 atoms): 1,223 s on 16 vCPUs (AMD EPYC).", "rev-vdW-DF2 search for a saddle and its ends in our DFT code, with the learned potential PET-MAD choosing the steps (81 atoms): 1,081 s on 16 vCPUs (Intel Xeon).", "rev-vdW-DF2 relaxation of a slab in our DFT code (72 atoms): 34 s on 16 vCPUs (AMD EPYC).", "rev-vdW-DF2 single point on a slab in our DFT code, with a search for lower electronic states, 3 runs (72 to 81 atoms): 25 to 363 s each on 16 vCPUs (AMD EPYC).", "r²SCAN+rVV10 single point on a slab in our DFT code, with a search for lower electronic states, 2 runs (72 to 81 atoms): 122 to 320 s each on 16 vCPUs (AMD EPYC, Intel Xeon).", "optB88-vdW single point on a slab in our DFT code, with a search for lower electronic states, 2 runs (72 to 81 atoms): 38 to 185 s each on 16 vCPUs (AMD EPYC, Intel Xeon).", "RPBE single point on a slab in our DFT code, with a search for lower electronic states, 2 runs (72 to 81 atoms): 29 to 43 s each on 16 vCPUs (AMD EPYC).", "searches for saddles and their ends with a learned potential, and not DFT (81 atoms): 28 s on one shared H100.", "rev-vdW-DF2 force constants of an adsorbate by finite differences in our DFT code, 2 runs (81 atoms): 513 to 2,452 s each on 16 vCPUs (AMD EPYC, Intel Xeon)."]}